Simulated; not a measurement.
{"formula": "AgZnInTe3", "space_group": "Cm", "property": "point defect", "of": {"defect": "Li on Zn's site"}, "method": {"name": "r²SCAN+rVV10 supercell at one k-point, searched from several starting structures in PBEsol, corrected for its size, and set against HSE06's band edges", "program": "VASP 6.6.1, with our DFT code for the band edges and the permittivity, and pydefect 0.10.1 for the correction", "known_error": "Twenty-four acceptors' levels were 0.26 eV from measured ones on average, and mostly too deep; formation energies were 0.5 eV off for Schottky and Frenkel pairs, nearly all in halides, and a like calculation of neutral oxygen vacancies was 0.8 eV off."}, "notes": ["Charges from +1 to −1 were calculated, in a supercell of 48 atoms whose images lie 10.9 Å apart. There, at one mean-value k-point, away from Γ, VASP relaxed eight defect structures with PBEsol, and then, with r²SCAN+rVV10, the best at each charge that the defect held. A relaxation stops, often at its first step in the second functional, once it is predicted to gain under 4 meV more in the first or 8 meV in the second, and that gain is counted. One that runs out of steps may have up to 50 meV left. The size correction (after Kumagai and Oba) uses a static permittivity of 11.3 to 12.0 by axis.", "Only the nearest neighbours are listed, so longer bonds may be left out.", "The remaining notes are on the crystal's structure and ground state.", "r²SCAN+rVV10 puts Cu's and Ag's filled d levels too high, so such a compound's gap is typically 0.6 to 1.1 eV too narrow, and can close.", "With spin–orbit coupling a gap in r²SCAN+rVV10 is usually too narrow, so it needn't be nearer the real one than the gap without."], "caution": "Some of these results are doubtful; see the notes after them.", "structure": {"cell": {"a": 14.823, "b": 4.45, "c": 6.367, "beta": 115.52}, "sites": [["Ag", "2a", 0, 0, 0], ["Zn", "2a", 0.3389, 0, 0.3382], ["In", "2a", 0.6688, 0, 0.6552], ["Te", "2a", 0.1746, 0, 0.9364], ["Te", "2a", 0.4945, 0, 0.2489], ["Te", "2a", 0.8377, 0, 0.5656]], "relaxed_in": "r²SCAN+rVV10", "starting_structure": "a calculated one, made by putting other elements into a structure from the Materials Project or the Crystallography Open Database and relaxing it with the learned potential PET-OMat"}, "values": {"host_band_gap_eV": 1.02, "stable_charges": [0, -1], "transition_levels": [{"charges": "0/-1", "above_valence_band_eV": 0.03, "below_conduction_band_eV": 0.99, "kind": "shallow acceptor"}], "formation_energy_with_fermi_level_at_valence_band_top_eV": {"0": 0.45, "-1": 0.48}, "formation_energy_with_fermi_level_in_mid_gap_eV": -0.03, "growth_for_these_energies": {"favours_the_defect": "most", "chemical_potentials_from_elements_at_0_K_eV": {"Li": -1.8, "Zn": -1.07}, "in_equilibrium_with": ["the phases into which the crystal would decompose, in its place", "elemental Te", "solid ZnTe from the Materials Project", "solid AgInTe₂ from the Materials Project", "solid Ag₂Te from the Materials Project", "solid LiAgIn₂Te₄ from OQMD"]}}, "ground_state": {"method": "r²SCAN+rVV10", "program": "our DFT code", "energy_above_hull_meV_per_atom": 14, "magnetic_order": "none"}, "notes_on_the_results": {"notes": ["Aligned by the mean electrostatic potential, HSE06's valence-band top lies 0.27 eV below r²SCAN+rVV10's, and its conduction-band bottom 0.19 eV above r²SCAN+rVV10's, whose gap is 0.55 eV with the supercell's settings. These values leave out spin–orbit coupling, which narrows the ground state's gap by 0.12 eV. Unless it is said below, a deep level stays put while those edges move, so its depth changes by that edge's shift.", "The level (0/−1) is shallow: no deeper state of its hole was found by a search that began in PBEsol, and a hydrogen-like model with a calculated band mass of 0.29 free-electron masses binds it by roughly 0.029 eV.", "At a charge of −1, it has 4 Te at 2.65 to 2.71 Å, where Zn had 4 Te at 2.60 to 2.67 Å.", "These energies put the crystal 14 meV per atom above its competing phases of other formulas, which is within the functional's error, so it is taken as level with them, which narrows the chemical potentials' range or fixes them.", "With the Fermi level at the valence-band top, the formation energy is 1.30 eV at a charge of +1. By these runs that charge is never stable, and in a larger cell the defect may not keep it.", "With the Fermi level less than 0.54 eV below the conduction-band bottom its energy is below zero, so it would form until it had pushed the Fermi level back."]}, "run_times": {"this_property": ["Our DFT code, r²SCAN single point, 2 runs (6 atoms): 9 s (48 k-points) and 20 s (192 k-points) on 4 vCPUs (AMD EPYC).", "Our DFT code, r²SCAN single point with band energies (6 atoms, 135 k-points, bands at 164 k-points): 15 s on 16 vCPUs (AMD EPYC).", "Our DFT code, r²SCAN single point with band energies, 2 runs (6 atoms, 135 k-points): 21 s (bands at 16 k-points) and 30 s (bands at 4 k-points) on 4 vCPUs (AMD EPYC).", "Our DFT code, HSE06 single point with band energies (6 atoms, 72 k-points, bands at 1 k-point): 72 s on 16 vCPUs (AMD EPYC).", "Our DFT code, HSE06 single point (6 atoms, 72 k-points): 63 s on 16 vCPUs (AMD EPYC).", "Our DFT code, r²SCAN DFPT Γ-point phonons, permittivity and Born charges with their ground state (6 atoms, 192 k-points, further k-points of its own for the field's response): 1.7 min on 16 vCPUs (AMD EPYC).", "pydefect, finite-size charge corrections, 15 runs: 2 to 4 s each on 4 vCPUs (AMD EPYC), summing to 36 s.", "Its runs, timed or not, include those on the perfect crystal, and any on an element, but not those behind its hull of competing phases."]}}